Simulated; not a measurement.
{"formula": "BaMn2Si2O7", "space_group": "C2/c", "property": "relaxed structure and formation energy", "method": {"name": "r²SCAN+U (U = 1.7 eV on Mn)", "program": "dft", "known_error": "On oxides and halides with a U in our tests, it missed measured formation enthalpies by 0.03 eV per atom and volumes by 1% on average. Its competing phases and elements may have used any of our builds. Put on one zero, their energies agreed within 0.13 meV per atom in nine of ten, but about one magnetic run in fifty ended in another state."}, "notes": ["A learned potential took the relaxation's first steps, and DFT finished it. No distortion of lower symmetry was looked for, except any that an order of spins or orbitals brings, so the crystal may be unstable against one.", "The hull is built from a list of measured and predicted phases of these elements, in the same method. Most of those were relaxed by a learned potential and then loosely by DFT, which in a few left the potential's cell as it was.", "The energies of the metals with a U, and of O₂, F₂ and Cl₂, each have a shift that is fitted to measured formation enthalpies.", "A label such as Mn1 counts that element's sites, in the structure's order.", "The formation energy is relative to bcc Ba, Mn's fitted energy, diamond Si and O₂'s fitted energy.", "Our list of phases has no other structure of this formula, so none was compared.", "In our tests on oxides of divalent Mn or Ni, the gap in r²SCAN with a U was mostly too narrow, by up to 1.8 eV.", "r²SCAN+U can choose the wrong magnetic order, or give one to a crystal that really has none."], "structure": {"cell": {"a": 7.306, "b": 12.991, "c": 14.007, "beta": 90.17}, "sites": [["Ba", "8f", 0.1972, 0.0168, 0.1212], ["Mn", "4e", 0, 0.2295, 0.25], ["Mn", "4e", 0, 0.7697, 0.25], ["Mn", "8f", 0.0328, 0.2334, 0.5094], ["Si", "8f", 0.1732, 0.3986, 0.6199], ["Si", "8f", 0.214, 0.3781, 0.1349], ["O", "8f", 0.0085, 0.3263, 0.8655], ["O", "8f", 0.0853, 0.2778, 0.1149], ["O", "8f", 0.087, 0.4831, 0.1207], ["O", "8f", 0.117, 0.1091, 0.9386], ["O", "8f", 0.1731, 0.1115, 0.2982], ["O", "8f", 0.2226, 0.1334, 0.7541], ["O", "8f", 0.2477, 0.3663, 0.5149]], "relaxed_in": "r²SCAN+U (U = 1.7 eV on Mn)", "before_relaxation": {"source": "a calculated one from the Materials Project", "space_group": "C2/c", "cell": {"a": 7.439, "b": 13.111, "c": 14.229, "beta": 90.59}, "sites": [["Ba", "8f", 0.2039, 0.0149, 0.1222], ["Mn", "4e", 0, 0.2302, 0.25], ["Mn", "4e", 0, 0.7671, 0.25], ["Mn", "8f", 0.0338, 0.2335, 0.5088], ["Si", "8f", 0.1762, 0.3989, 0.6191], ["Si", "8f", 0.2166, 0.3767, 0.1347], ["O", "8f", 0.0052, 0.3278, 0.8668], ["O", "8f", 0.087, 0.2776, 0.1155], ["O", "8f", 0.0912, 0.4823, 0.1206], ["O", "8f", 0.1172, 0.1108, 0.9385], ["O", "8f", 0.1719, 0.1125, 0.299], ["O", "8f", 0.2198, 0.1342, 0.7543], ["O", "8f", 0.2482, 0.3672, 0.5145]]}}, "values": {"formation_energy_eV_per_atom": -2.874, "energy_above_hull_meV_per_atom": 0, "band_gap_eV": 3.14, "gap_is_direct": false, "least_direct_gap_eV": 3.22, "density_g_per_cm3": 4.15, "volume_Å3_per_atom": 13.85, "magnetic_order": "ferrimagnetic", "kind_of_order_is_decided_in_this_method": true, "net_moment_μB_per_formula_unit": 0.0, "dimensions_of_bonding": 3, "is_polar": false, "nearest_neighbours_Å": {"Si–O": 1.61, "Mn–O": 2.03, "Ba–O": 2.7}, "neighbours": {"Ba": "9 O at 2.70 to 3.49 Å [1 more O at 3.74 Å]", "Mn1": "6 O (2 at 2.09, 2 at 2.10 and 2 at 2.70 Å)", "Mn2": "4 O (2 at 2.04 and 2 at 2.06 Å) [MnO₄ tetrahedron, angles 105 to 115°]", "Mn3": "5 O at 2.03 to 2.33 Å", "Si1 and Si2": "4 O at 1.61 to 1.66 Å [SiO₄ tetrahedron, angles 103 to 115°]", "O1 and O7": "1 Si at 1.63 to 1.64 Å, 2 Mn at 2.04 to 2.33 Å and 1 Ba at 2.76 to 2.97 Å", "O2": "1 Si at 1.63 Å, 2 Mn at 2.03 and 2.09 Å and 1 Ba at 3.49 Å", "O3": "2 Si at 1.66 Å (123° apart) and 1 Ba at 2.88 Å", "O4": "1 Si at 1.62 Å, 1 Mn at 2.08 Å (Si–O–Mn 123°) and 2 Ba at 2.88 and 2.94 Å", "O5": "1 Si at 1.61 Å, 1 Mn at 2.10 Å (Si–O–Mn 135°) and 2 Ba at 2.77 and 3.18 Å", "O6": "1 Si at 1.63 Å, 2 Mn at 2.06 and 2.70 Å and 1 Ba at 2.70 Å"}, "shortest_distances_of_other_pairs_Å": {"Mn–Si": 2.84, "Si–Si": 2.92, "Mn–Mn": 3.21, "Ba–Mn": 3.6, "Ba–Si": 3.65}, "lowest_mixture_of_other_formulas": [{"formula": "Mn2SiO4", "space_group": "Pnma", "share_of_atoms": 0.467, "formation_energy_eV_per_atom": -2.529, "structure_is_from": "the Materials Project"}, {"formula": "Ba2MnSi2O7", "space_group": "P-42_1m", "share_of_atoms": 0.4, "formation_energy_eV_per_atom": -3.133, "structure_is_from": "OQMD"}, {"formula": "BaSi2O5", "space_group": "Pnma", "share_of_atoms": 0.133, "formation_energy_eV_per_atom": -3.268, "structure_is_from": "the Materials Project"}], "energy_above_that_mixture_meV_per_atom": -5}, "notes_on_the_results": {"notes": ["Through its 9 O, Ba shares a face with 1 Mn, edges with 2 Ba, 2 Mn and 1 Si, and corners with 5 Mn and 8 Si. Through its 6 O, Mn1 shares faces with 2 Ba, edges with 2 Si, and corners with 2 Ba, 4 Mn (Mn–O–Mn 101 to 124°) and 2 Si. Through its 4 O, Mn2 shares corners with 4 Ba, 4 Mn (Mn–O–Mn 101 to 107°) and 4 Si. Through its 5 O, Mn3 shares edges with 2 Ba, 1 Mn and 1 Si, and corners with 2 Ba, 2 Mn (Mn–O–Mn 107 to 124°) and 3 Si. Through its 4 O, Si1 shares edges with 1 Ba and 1 Mn, and corners with 3 Ba, 3 Mn and 1 Si (Si–O–Si 123°). Through its 4 O, Si2 shares an edge with 1 Mn, and corners with 5 Ba, 3 Mn and 1 Si (Si–O–Si 123°).", "The relaxed crystal is itself among the listed phases, one from the Materials Project, and the Materials Project or the COD lists a sample in its space group.", "Occupations of the d shells' natural orbitals, out of 1 for each spin, with U = 1.7 eV on Mn: Mn1, majority 1.00 × 3, 0.99, 0.98 and minority 0.09, 0.07, 0.05, 0.03, 0.02; Mn2, majority 1.00 × 2, 0.99 × 3 and minority 0.08, 0.07 × 2, 0.04, 0.03; Mn3, majority 1.00 × 2, 0.99 × 3 and minority 0.09, 0.07, 0.05, 0.04, 0.03.", "The band gap runs from the top of the valence bands at the zone-boundary point k = (0, 1, 0) in the spin of the negative moments to the bottom of the conduction bands at Γ in the other. The least direct gap within one spin lies at Γ. Here k is in the reciprocal axes of the conventional cell."]}, "run_times": {"relaxation_and_ground_state": ["The learned potential PET-OMat, first guess at the structure, which DFT may not use (48 atoms): 14 s on 4 vCPUs (AMD EPYC).", "r²SCAN+U single point, 59 runs (spin-polarised): from 13 s (48 atoms, 16 k-points, light settings) to 67 s (48 atoms, 60 k-points) on 16 vCPUs, summing to 27 min.", "r²SCAN+U relaxation, 3 runs (48 atoms, spin-polarised): from 27 s to 53 s (both of those: 16 k-points, 5 steps) on 16 vCPUs (AMD EPYC), summing to 1.9 min.", "r²SCAN+U single point with band energies, 2 runs (48 atoms, 60 k-points, spin-polarised): 57 s (bands at 10 k-points) and 1.7 min (bands at 57 k-points) on 16 vCPUs (AMD EPYC).", "Together these used 8.4 vCPU-hours."]}}